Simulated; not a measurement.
{"step": "Sc(acac)3* → Sc(CH3C(O)CHC(CH2)O)(acac)2* + H*", "abbreviations": {"acac": "acetylacetonate, C5H7O2"}, "face": "Al₃Sc(111)", "about": "Part of a network of reactions for the thermal atomic layer deposition of Al3Sc on itself. The slab was cut from the crystal at rev-vdW-DF2's lattice (a = 4.094 Å), and is 7.3 Å thick, with its lowest 50% of atoms held and Al and Sc outermost. In rev-vdW-DF2 it had the lowest surface energy of 9 endings of 5 low-index faces that aren't polar, each in its smallest cell, at chemical potentials midway between those of the film's equilibria with its two neighbouring solids. In rev-vdW-DF2's tests of this slab with Cl, CO and an adatom, a finer k-mesh than the energies' moved an energy of adsorption by up to 0.03 eV (2.3%), a wider cell (where the site was the same) by 0.04 eV (2.8%), and more held layers by 0.11 eV (7.6%), where the percentages are of those energies' mean size.", "method": "Plane-wave PAW DFT in our DFT code. rev-vdW-DF2 made the structures and vibrations, from starts that learned potentials proposed, and r²SCAN+rVV10, optB88-vdW and RPBE are single points on those structures. optB88-vdW is close kin to rev-vdW-DF2, so their agreement shows little, and RPBE has no dispersion, so it binds large fragments too weakly. A star marks what is adsorbed. Each fragment is alone in its cell on a clean face, where a film that grows is crowded and rough. Energies are electronic, with no zero-point energy unless they say so. The slab is Al84Sc28, with its lowest 56 atoms held, in a cell of 2.03 nm² by 27.5 Å, with a dipole correction. Its k-mesh is 2×2 shifted for structures and 2×2 shifted for energies, which are extrapolated from a Gaussian smearing of 0.2 eV. Each energy had a search for lower electronic states. rev-vdW-DF2's also tested for a magnet, and the other methods have spin only where it found one. Wavenumbers are with the slab held still, so by the reduced mass the stretch of a bond to one of its atoms is too low, by up to about half where that atom is much the lighter. Reactants and products are each at their lowest found, and apart, from runs that aren't among those timed here. For a metal complex that any cycle doses, a whole silane, H2, O2, O3 and N2O, that is only among the forms in which it lands from the gas. Free molecules and solids were relaxed in rev-vdW-DF2 too, in cells and meshes of their own, and each method has one cutoff for them and the slab. Atoms count as bonded within 1.22 times the sum of their covalent radii plus 0.1 Å, and hollows of different stacking aren't told apart.", "search": "The learned potential PET-MAD began 18 scans and 40 guesses with the bonds half made, and refined the lowest, which it also tried at 24 other places. Another learned potential climbed from 32 copies of the lowest tops. DFT tried 3 of the lowest paths, and a lower one may exist. Moves between sites and conformers are taken to be faster than the step. One calculator jumped between all these structures, which is the likely cause of any warning on its trajectory's energy.", "known_errors": ["Against 15 barriers of small molecules on Ru, Rh, Ir and NiAl, derived from measurements (three are those of functionals that match molecular beams, one of them RPBE), the mean absolute error was 0.41 eV (46% of the mean size) in rev-vdW-DF2, 0.50 (55%) in r²SCAN+rVV10, 0.35 (39%) in optB88-vdW and 0.16 (18%) in RPBE. On average rev-vdW-DF2 put the 7 from the gas 0.56 eV (77%) too low, the 5 splittings on the surface 0.29 eV (31%) too low and the 3 recombinations 0.28 eV (22%) too high. In rev-vdW-DF2, 29 differences between them of over 0.2 eV (0.87 on average) were 58% off, and 86% had the right sign. So rev-vdW-DF2 missed our pass mark (0.2 eV and 25%, with differences under 50% off and 85% right in sign). RPBE met it. Trends between faces are barely tested. No measured case had a halogen, a precursor or a large ligand, or was on Mo or a silicide.", "In all 26 whole reactions that were checked against tabulated enthalpies (of metal halides, carbonyls and RuO₄), all four methods put the way from the gaseous precursor to the film too far uphill, by a mean 1.6 to 1.9 eV a molecule (47% to 57% of the mean size). Their spread doesn't show this error, and how it's shared among the steps is unknown.", "A random 162 steps were searched again on PET-MAD alone, about three times as hard and from another seed. In rev-vdW-DF2 its top was over 0.1 eV lower (about 14% of a typical barrier) in 24, and that much higher in 11. Only 10 of the lower ones were converged saddles that lead to the products, and those were at most 0.5 eV lower.", "As a test of the program alone, VASP made r²SCAN+rVV10 single points on the same structures for 1099 steps of smaller fragments without spin. Its barriers differed from our DFT code's by a mean 0.004 eV (0.6% of their mean size), and by at most 0.03."], "outcome": "The top is a saddle that was converged on DFT's forces, with a negative curvature along its mode. DFT relaxations from its two sides gave the structures before and after it. Those could stop at 0.05 eV/Å, so either may be a shelf and no true minimum.", "top_above_the_reactants_eV": {"rev-vdW-DF2": 0.7, "r²SCAN+rVV10": 0.69, "optB88-vdW": 0.7, "RPBE": 1.12, "range": "0.43 eV, 54% of their mean size (0.01 eV without RPBE)"}, "top_above_the_free_molecule_eV": {"rev-vdW-DF2": -2.22, "r²SCAN+rVV10": -2.42, "optB88-vdW": -2.44, "RPBE": 1.84, "range": "4.28 eV, 192% of their mean size (0.22 eV without RPBE)", "signs": "differ, but only by RPBE's"}, "reaction_energy_eV": {"rev-vdW-DF2": -0.19, "r²SCAN+rVV10": -0.2, "optB88-vdW": -0.16, "RPBE": 0.25, "range": "0.45 eV, 225% of their mean size (0.04 eV without RPBE)", "signs": "differ, but only by RPBE's"}, "rates": {"about": "By transition-state theory, at kT/h over the highest in free energy of the top and the two sides, with no tunnelling, diffusion or count of equivalent paths. Where two fragments meet, a constant is per site, and is to be multiplied by both coverages. The adsorbate's atoms vibrate harmonically on a rigid slab, with imaginary modes and those under 50 cm⁻¹ raised to that, which understates the entropy of what is loosely bound.", "°C": [200, 300, 400], "forward": {"rev-vdW-DF2_zero_point_change_to_the_top_eV": -0.17, "rev-vdW-DF2_prefactor_over_the_top_at_300_°C_per_s": "3.3e+11", "log10_rate_constant_per_s": {"rev-vdW-DF2": [5.9, 6.9, 7.6], "r²SCAN+rVV10": [6.0, 7.0, 7.7], "optB88-vdW": [5.8, 6.8, 7.6], "RPBE": [1.3, 3.1, 4.4], "range": [4.7, 3.9, 3.3], "range_without_RPBE": [0.2, 0.2, 0.1]}}, "backward": {"rev-vdW-DF2_zero_point_change_to_the_top_eV": -0.01, "rev-vdW-DF2_prefactor_over_the_top_at_300_°C_per_s": "4.1e+12", "log10_rate_constant_per_s": {"rev-vdW-DF2": [3.2, 4.9, 6.0], "r²SCAN+rVV10": [3.3, 4.9, 6.1], "optB88-vdW": [3.5, 5.1, 6.2], "RPBE": [3.3, 5.0, 6.1], "range": [0.3, 0.2, 0.2], "range_without_RPBE": [0.3, 0.2, 0.2]}}, "from_the_gas": {"about": "Of an ideal gas that is trapped at every collision, and then either leaves or takes this step, on 15 sites a nm².", "collisions_per_site_and_s_at_10_Pa": [4400.0, 4000.0, 3700.0], "log10_chance_per_collision": {"rev-vdW-DF2": [0.0, 0.0, 0.0], "r²SCAN+rVV10": [0.0, 0.0, 0.0], "optB88-vdW": [0.0, 0.0, 0.0], "RPBE": [-28.5, -25.4, -23.2], "range": [28.5, 25.4, 23.2], "range_without_RPBE": [0.0, 0.0, 0.0]}}}, "in_rev-vdW-DF2": {"apart": {"Sc(acac)3*": "Sc to 3 Al; C to 1 Sc (×2); O to 1 Al (×2); C to 1 Al and 1 Sc; C to 1 Al; O to 1 Al and 1 Sc; O to 1 Sc", "Sc(CH3C(O)CHC(CH2)O)(acac)2*": "Sc to 2 Al and 1 Sc; C to 1 Al and 1 Sc (×3); C to 1 Sc (×4); O to 1 Sc; O to 1 Al (×2); O to 2 Al and 1 Sc", "H*": "H to 2 Al and 1 Sc"}, "along_the_path": {"before": {"eV_against_the_top_on_the_structures_mesh": -0.64, "parting_C16–H19_Å": 1.11, "bonded": "C to 1 Sc (×3); O to 1 Al (×2); C to 1 Al and 1 Sc (×2); O to 1 Al and 1 Sc"}, "top": {"eV_against_the_top_on_the_structures_mesh": 0.0, "parting_C16–H19_Å": 1.56, "bonded": "Sc to 3 Al; C to 1 Sc (×6); O to 1 Al (×2); H to 1 Al and 1 Sc; O to 1 Sc; C to 1 Al and 1 Sc; O to 1 Al and 1 Sc"}, "after": {"eV_against_the_top_on_the_structures_mesh": -0.76, "parting_C16–H19_Å": 2.97, "bonded": "Sc to 2 Al; C to 1 Al and 1 Sc (×3); O to 1 Al (×2); C to 1 Sc (×4); H to 2 Al and 1 Sc; O to 1 Sc; O to 1 Al and 1 Sc"}}, "at_the_top": {"bonds_to_the_slab_Å": {"Sc1–Al(s)": [3.35, 3.42, 3.44], "C6–Sc(s)": [2.65], "O7–Al(s)": [1.88], "C8–Sc(s)": [2.41], "C10–Sc(s)": [2.57], "O15–Al(s)": [1.85], "C16–Sc(s)": [2.51], "H19–Al(s)": [1.88], "H19–Sc(s)": [2.01], "C20–Sc(s)": [2.75], "O21–Sc(s)": [2.32], "C36–Sc(s)": [2.43], "C38–Al(s)": [2.21], "C38–Sc(s)": [2.46], "O43–Al(s)": [1.85], "O43–Sc(s)": [2.35]}, "own_bonds_Å": {"C2–C6": 1.5, "Sc1–O7": 2.2, "C6–O7": 1.39, "C6–C8": 1.39, "C8–C10": 1.45, "C10–C11": 1.52, "Sc1–O15": 2.14, "C10–O15": 1.44, "C16–C20": 1.42, "Sc1–O21": 2.2, "C20–O21": 1.35, "C20–C22": 1.42, "C22–C24": 1.38, "C24–C25": 1.5, "Sc1–O29": 2.0, "C24–O29": 1.3, "C30–C34": 1.5, "Sc1–O35": 2.05, "C34–O35": 1.3, "C34–C36": 1.4, "C36–C38": 1.5, "C38–C39": 1.53, "Sc1–O43": 2.16, "C38–O43": 1.52}, "bader_charge_e": -4.01, "bader_charges_e": {"Sc1": 2.05, "C2": 0.03, "C6": 0.37, "O7": -1.34, "C8": -0.17, "C10": 0.1, "C11": 0.02, "O15": -1.32, "C16": -0.18, "C20": 0.57, "O21": -1.21, "C22": -0.04, "C24": 0.69, "C25": 0.02, "O29": -1.18, "C30": 0.02, "C34": 0.71, "O35": -1.19, "C36": -0.23, "C38": -0.23, "C39": 0.01, "O43": -1.33}, "work_function_eV": {"clean": 4.43, "with_it": 3.75}, "d_band_centre_of_the_bonded_atoms_when_clean_eV": 1.96, "largest_move_of_a_slab_atom_Å": 0.56, "wavenumbers_cm-1": "909i 49 60 71 77 90 97 115 117 124 132 146 152 154 157 161 172 186 195 203 207 221 228 232 240 248 254 263 272 276 278 289 312 327 338 370 397 407 412 436 444 452 474 494 496 513 527 546 568 589 613 636 645 659 698 708 720 767 791 814 824 852 891 891 936 938 955 983 985 993 993 1005 1009 1010 1012 1015 1024 1039 1055 1112 1156 1170 1178 1200 1269 1274 1294 1312 1338 1343 1347 1350 1353 1382 1403 1404 1405 1410 1412 1414 1417 1418 1422 1423 1437 1468 1483 1503 1534 2900 2903 2905 2925 2939 2942 2966 2973 2978 2993 2998 2999 3004 3017 3034 3044 3045 3064 3091 3099", "structure_Å": "Sc1 0.00 0.00 2.68; C2 -0.41 -4.08 2.97; H3 -1.18 -4.86 3.06; H4 0.49 -4.51 2.49; H5 -0.11 -3.75 3.98; C6 -0.93 -2.90 2.20; O7 0.04 -2.00 1.76; C8 -2.24 -2.48 2.33; H9 -2.93 -3.19 2.79; C10 -2.82 -1.22 1.91; C11 -3.88 -0.69 2.88; H12 -4.65 -1.45 3.06; H13 -3.39 -0.43 3.83; H14 -4.36 0.22 2.49; O15 -1.84 -0.21 1.62; C16 4.30 -1.12 2.66; H17 5.02 -1.67 3.27; H18 4.70 -0.17 2.26; H19 4.57 -2.03 1.42; C20 2.95 -1.06 3.09; O21 2.14 -0.32 2.31; C22 2.51 -1.79 4.23; H23 3.27 -2.40 4.72; C24 1.29 -1.65 4.88; C25 1.03 -2.34 6.19; H26 1.83 -3.04 6.46; H27 0.93 -1.58 6.98; H28 0.07 -2.87 6.15; O29 0.32 -0.90 4.44; C30 -2.58 3.27 3.89; H31 -2.83 4.28 3.54; H32 -2.47 3.27 4.98; H33 -3.42 2.59 3.64; C34 -1.32 2.74 3.26; O35 -0.96 1.55 3.63; C36 -0.60 3.51 2.35; H37 -0.82 4.58 2.33; C38 0.70 3.03 1.77; C39 1.82 3.00 2.81; H40 2.07 4.04 3.08; H41 1.48 2.49 3.72; H42 2.73 2.52 2.43; O43 0.39 1.62 1.30; Al(s) -1.88 0.17 -0.20; Al(s) 1.22 1.05 -0.26; Al(s) 0.59 -1.99 -0.04; Sc(s) -2.30 -2.78 -0.07; Sc(s) 3.29 -0.89 0.37; Al(s) 5.48 -2.79 -0.04; Sc(s) -1.04 2.98 0.03; Al(s) 1.68 3.96 0.02"}}, "notes": ["Whatever has over nine atoms other than H is in a wider cell than the rest. Each energy is taken against its own cell's clean slab.", "In RPBE the reactant lies above the free molecule at this structure, so that method's rates here mean little."], "run_times": ["a search for a fragment's poses with the learned potential PET-MAD (155 atoms): 2,924 s on 16 vCPUs (AMD EPYC).", "a search for a step's saddles with the learned potential PET-MAD (155 atoms): 1,093 s on 16 vCPUs (Intel Xeon).", "rev-vdW-DF2 search for a saddle and its ends in our DFT code, with the learned potential PET-MAD choosing the steps, 2 runs (155 atoms): 1,943 to 3,144 s each on 16 vCPUs (Intel Xeon).", "rev-vdW-DF2 relaxation of a slab in our DFT code (112 atoms): 53 s on 16 vCPUs (AMD EPYC).", "rev-vdW-DF2 single point on a slab in our DFT code, with a search for lower electronic states, 3 runs (112 to 155 atoms): 47 to 405 s each on 16 vCPUs (AMD EPYC, Intel Xeon).", "r²SCAN+rVV10 single point on a slab in our DFT code, with a search for lower electronic states, 2 runs (112 to 155 atoms): 153 to 278 s each on 16 vCPUs (AMD EPYC, Intel Xeon).", "optB88-vdW single point on a slab in our DFT code, with a search for lower electronic states, 2 runs (112 to 155 atoms): 37 to 120 s each on 16 vCPUs (AMD EPYC, Intel Xeon).", "RPBE single point on a slab in our DFT code, with a search for lower electronic states, 2 runs (112 to 155 atoms): 37 to 95 s each on 16 vCPUs (AMD EPYC, Intel Xeon).", "searches for saddles and their ends with a learned potential, and not DFT (155 atoms): 26 s on one shared H100.", "rev-vdW-DF2 force constants of an adsorbate by finite differences in our DFT code, 8 runs (155 atoms): 909 to 2,824 s each on 16 vCPUs (AMD EPYC, Intel Xeon)."]}